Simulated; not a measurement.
{"series": "O in place of N, in a stack of monoclinic ZrO₂(010) between TiN(001) electrodes, by its depth", "what_changes": "its depth", "about": "These values are gathered from the members' own records, and the series may have further members that aren't given here. A pair of members is compared in the methods that have both. The methods disagree on it if two put it in opposite orders, each by more than any stated margin, and it's otherwise too close to tell if one is within that margin. Signs are counted likewise. A percentage is null where the mean size is within the margin. Agreement between methods doesn't show that they're right.", "quantities": [{"quantity": "the formation energy at the electrode's Fermi level, with atoms from their elements, in eV", "methods_and_checks": ["Plane-wave PAW DFT, with waves that fade out about a cutoff of 510 eV and end at 561, a shifted 2×2×1 k-mesh and 0.2 eV of Gaussian smearing, extrapolated to none. The meta-GGA r²SCAN relaxed all the atoms, and so did the screened hybrid HSE06 for a defect that was put over 3.5 Å into the oxide. The other values, with the meta-GGA LAK's and the GGA PBEsol's, are single points on r²SCAN's structures. Each functional's last run had a search for lower electronic states, and a free spin unless a note says otherwise. A hybrid gives the oxide the widest gap of these, and is the least suited to the metal. Against 10 measured barriers for electrons, in stacks with stoichiometric interfaces, HSE06 was 1.34 eV off on average (42% of their size), mostly too low. That failed our check, as it did no better between like cases than predicting no change. Against 8 measured barriers for electrons, in stacks with oxidised interfaces, HSE06 was 0.80 eV off on average (25% of their size), mostly too low. That failed our check, as it did no better between like cases than predicting no change. A defect's shift of the barrier had the measured sign in 9 of 9 cases in HSE06, as a median over sites, though 7 of those medians were under 0.1 eV. No formation energy or size of a shift was checked. The cell is neutral, so any charge on the defect comes from the electrodes, whose Fermi level sets it. Every value is for this cell's 9.2 × 10¹³ defects per cm², with no correction to a lone defect. Inside the oxide that density favours smaller charges, lowers a positive defect's levels and raises a negative one's. No value has vibrations or temperature. The electrode has drawn O outwards, so that the oxide's outer layers are rebuilt and have O vacancies of their own. This stack's scavenging energies on an inner site of N are for the electrode's middle plane. "], "members": [{"member": "4.2 Å inside the electrode from interface 1, where N49 had six Ti", "note": "In PBEsol the oxide's inner atoms hold a little charge at the Fermi level, in the tails of the electrode's states or in states of their own.", "HSE06": -1.7, "LAK": -1.84, "r²SCAN": -1.81, "PBEsol": -1.72}, {"member": "in the electrode's outer plane at interface 1, where N116 had five Ti", "note": "In LAK, r²SCAN and PBEsol the oxide's inner atoms hold a little charge at the Fermi level, in the tails of the electrode's states or in states of their own.", "HSE06": -2.15, "LAK": -2.23, "r²SCAN": -2.23, "PBEsol": -2.19}], "agreement": {"margin": 0.05, "all methods": {"on_each_member's_sign": {"agree": 2, "disagree": 0}, "on_each_pair's_order": {"agree": 1, "disagree": 0}}, "LAK against HSE06": {"on_each_member's_sign": {"agree": 2, "disagree": 0}, "on_each_pair's_order": {"agree": 1, "disagree": 0}, "mean_difference": -0.11, "mean_absolute_difference_as_percent_of_the_mean_size": 5.7, "mean_absolute_difference_in_changes_between_members_as_percent_of_their_mean_size": 13.3}, "r²SCAN against HSE06": {"on_each_member's_sign": {"agree": 2, "disagree": 0}, "on_each_pair's_order": {"agree": 1, "disagree": 0}, "mean_difference": -0.095, "mean_absolute_difference_as_percent_of_the_mean_size": 4.9, "mean_absolute_difference_in_changes_between_members_as_percent_of_their_mean_size": 6.7}, "PBEsol against HSE06": {"on_each_member's_sign": {"agree": 2, "disagree": 0}, "on_each_pair's_order": {"agree": 1, "disagree": 0}, "mean_difference": -0.03, "mean_absolute_difference_as_percent_of_the_mean_size": 1.6, "mean_absolute_difference_in_changes_between_members_as_percent_of_their_mean_size": 4.4}}}, {"quantity": "the shift of the electron barrier at the nearer interface, in eV", "methods_and_checks": ["Plane-wave PAW DFT, with waves that fade out about a cutoff of 510 eV and end at 561, a shifted 2×2×1 k-mesh and 0.2 eV of Gaussian smearing, extrapolated to none. The meta-GGA r²SCAN relaxed all the atoms, and so did the screened hybrid HSE06 for a defect that was put over 3.5 Å into the oxide. The other values, with the meta-GGA LAK's and the GGA PBEsol's, are single points on r²SCAN's structures. Each functional's last run had a search for lower electronic states, and a free spin unless a note says otherwise. A hybrid gives the oxide the widest gap of these, and is the least suited to the metal. Against 10 measured barriers for electrons, in stacks with stoichiometric interfaces, HSE06 was 1.34 eV off on average (42% of their size), mostly too low. That failed our check, as it did no better between like cases than predicting no change. Against 8 measured barriers for electrons, in stacks with oxidised interfaces, HSE06 was 0.80 eV off on average (25% of their size), mostly too low. That failed our check, as it did no better between like cases than predicting no change. A defect's shift of the barrier had the measured sign in 9 of 9 cases in HSE06, as a median over sites, though 7 of those medians were under 0.1 eV. No formation energy or size of a shift was checked. The cell is neutral, so any charge on the defect comes from the electrodes, whose Fermi level sets it. Every value is for this cell's 9.2 × 10¹³ defects per cm², with no correction to a lone defect. Inside the oxide that density favours smaller charges, lowers a positive defect's levels and raises a negative one's. No value has vibrations or temperature. The electrode has drawn O outwards, so that the oxide's outer layers are rebuilt and have O vacancies of their own. This stack's scavenging energies on an inner site of N are for the electrode's middle plane. "], "members": [{"member": "4.2 Å inside the electrode from interface 1, where N49 had six Ti", "note": "In PBEsol the oxide's inner atoms hold a little charge at the Fermi level, in the tails of the electrode's states or in states of their own.", "HSE06": 0.02, "LAK": 0.02, "r²SCAN": 0.02, "PBEsol": 0.01}, {"member": "in the electrode's outer plane at interface 1, where N116 had five Ti", "note": "In LAK, r²SCAN and PBEsol the oxide's inner atoms hold a little charge at the Fermi level, in the tails of the electrode's states or in states of their own.", "HSE06": -0.1, "LAK": -0.07, "r²SCAN": -0.07, "PBEsol": -0.06}], "agreement": {"margin": 0.02, "all methods": {"on_each_member's_sign": {"agree": 1, "disagree": 0, "too_close_to_tell": 1}, "on_each_pair's_order": {"agree": 1, "disagree": 0}}, "LAK against HSE06": {"on_each_member's_sign": {"agree": 1, "disagree": 0, "too_close_to_tell": 1}, "on_each_pair's_order": {"agree": 1, "disagree": 0}, "mean_difference": 0.015, "mean_absolute_difference_as_percent_of_the_mean_size": 25.0, "mean_absolute_difference_in_changes_between_members_as_percent_of_their_mean_size": 25.0}, "r²SCAN against HSE06": {"on_each_member's_sign": {"agree": 1, "disagree": 0, "too_close_to_tell": 1}, "on_each_pair's_order": {"agree": 1, "disagree": 0}, "mean_difference": 0.015, "mean_absolute_difference_as_percent_of_the_mean_size": 25.0, "mean_absolute_difference_in_changes_between_members_as_percent_of_their_mean_size": 25.0}, "PBEsol against HSE06": {"on_each_member's_sign": {"agree": 1, "disagree": 0, "too_close_to_tell": 1}, "on_each_pair's_order": {"agree": 1, "disagree": 0}, "mean_difference": 0.015, "mean_absolute_difference_as_percent_of_the_mean_size": 41.7, "mean_absolute_difference_in_changes_between_members_as_percent_of_their_mean_size": 41.7}}}]}